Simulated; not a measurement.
{"formula": "AgGa5Se8", "space_group": "P-42m", "property": "band gap under pressure", "method": {"name": "r²SCAN+rVV10, from cells of slightly less and more volume with the shape and atoms relaxed, at 0 K", "program": "dft", "known_error": "In our tests of r²SCAN on nine mostly stiff crystals without moments, the gap's dE/d ln V was on average 1.0 eV from the measured one and its dE/dP 7 meV per GPa, though a soft crystal's error per GPa can be many times that."}, "notes": ["The remaining notes are on the crystal's structure and ground state.", "r²SCAN+rVV10 puts Cu's and Ag's filled d levels too high, so such a compound's gap is typically 0.6 to 1.1 eV too narrow, and can close."], "values": {"gap_slope_with_pressure_meV_per_GPa": 40.9, "gap_slope_with_log_volume_eV": -1.7, "least_direct_gap_slope_with_log_volume_eV": -1.5, "hydrostatic_bulk_modulus_GPa": 41.6}, "structure": {"cell": {"a": 5.449, "c": 11.534}, "sites": [["Ag", "1a", 0, 0, 0], ["Ga", "1b", 0.5, 0.5, 0.5], ["Ga", "4m", 0, 0.5, 0.2555], ["Se", "4n", 0.232, 0.232, 0.3896], ["Se", "4n", 0.2718, 0.2718, 0.8649]], "relaxed_in": "r²SCAN+rVV10", "starting_structure": "a calculated one, made by putting other elements into a structure from the Materials Project or the Crystallography Open Database and relaxing it with the learned potential PET-OMat"}, "ground_state": {"method": "r²SCAN+rVV10", "program": "dft", "energy_above_hull_meV_per_atom": 6, "band_gap_eV": 0.91, "magnetic_order": "none"}, "notes_on_the_results": {"notes": ["With 2% less and more volume (steps of 0.02 in ln V), and the shape and atoms relaxed, the pressure changes by +0.87 and −0.79 GPa, which is a bulk modulus of 41.6 GPa. Each 1% of volume changes a by 0.23% and c by 0.53%.", "The r²SCAN+rVV10 gap changes by +34 meV when squeezed and by −34 meV when stretched, so dE/d ln V is −1.70 eV and dE/dP is 40.9 meV per GPa.", "The least direct gap changes by +30 meV when squeezed and by −30 meV when stretched, so its dE/d ln V is −1.50 eV and its dE/dP is 36.1 meV per GPa."]}, "run_times": {"this_property": ["r²SCAN+rVV10 relaxation in a fixed cell, 5 runs (14 atoms, 128 k-points): from 14 s (1 step) to 37 s (4 steps) on 16 vCPUs (AMD EPYC), summing to 1.9 min.", "r²SCAN+rVV10 single point with band energies, 3 runs (14 atoms, 64 k-points, bands at 15 k-points): 25 s each on 4 vCPUs (AMD EPYC), summing to 75 s.", "Together these used 36 vCPU-minutes."]}}